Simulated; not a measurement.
{"formula": "C12H13N3S", "space_group": "P-1", "property": "refractive index and optical absorption", "method": {"name": "r²SCAN+rVV10 by independent particles, moved to HSE06's gap, without excitons, local fields, phonons or spin–orbit coupling", "program": "dft", "known_error": "In our tests on three crystals of molecules or rare-gas atoms the refractive index was 6 to 9% too high, partly because their relaxed cells are denser than the measured ones."}, "notes": ["Local fields, which are strong in a molecule or a molecular ion, would lower the index most along its bonds, and can halve the birefringence.", "The onsets rest on HSE06's gap, which is too narrow in such crystals, and leave out excitons, which lower a real edge and so take back much of that error, or reverse it. In our two tests, that gap lay 0.3 and 0.4 eV above the measured edge of absorption.", "Coordinates of k are in the reciprocal axes of the conventional cell.", "The remaining notes are on the crystal's structure and ground state.", "In a crystal of molecules, the gap in r²SCAN+rVV10 was typically 35 to 45% narrower than by G₀W₀ in our tests."], "structure": {"cell": {"a": 5.941, "b": 7.135, "c": 13.182, "alpha": 100.16, "beta": 92.89, "gamma": 92.93}, "sites": [["C", "2i", 0.0188, 0.2231, 0.3189], ["C", "2i", 0.0314, 0.2355, 0.4295], ["C", "2i", 0.1158, 0.839, 0.9074], ["C", "2i", 0.1179, 0.3389, 0.7782], ["C", "2i", 0.1909, 0.2669, 0.2627], ["C", "2i", 0.2116, 0.2449, 0.5015], ["C", "2i", 0.2223, 0.2527, 0.6913], ["C", "2i", 0.2272, 0.3507, 0.8749], ["C", "2i", 0.4208, 0.3421, 0.3079], ["C", "2i", 0.4311, 0.1754, 0.7002], ["C", "2i", 0.4382, 0.2772, 0.885], ["C", "2i", 0.4614, 0.8112, 0.2025], ["H", "2i", 0.0437, 0.601, 0.2307], ["H", "2i", 0.1457, 0.825, 0.7182], ["H", "2i", 0.1357, 0.8552, 0.9912], ["H", "2i", 0.1521, 0.9773, 0.8854], ["H", "2i", 0.148, 0.4199, 0.9428], ["H", "2i", 0.2323, 0.7367, 0.8724], ["H", "2i", 0.2987, 0.8716, 0.1959], ["H", "2i", 0.3921, 0.2477, 0.4957], ["H", "2i", 0.4066, 0.4571, 0.3737], ["H", "2i", 0.5199, 0.3991, 0.2515], ["H", "2i", 0.4784, 0.7122, 0.039], ["H", "2i", 0.5109, 0.1079, 0.6323], ["H", "2i", 0.4853, 0.7682, 0.6643], ["N", "2i", 0.1118, 0.7582, 0.4203], ["N", "2i", 0.1154, 0.248, 0.5926], ["N", "2i", 0.1628, 0.767, 0.5181], ["S", "2i", 0.1715, 0.2468, 0.1285]], "relaxed_in": "r²SCAN+rVV10", "starting_structure": "a measured one from the Crystallography Open Database"}, "values": {"refractive_index_at_long_wavelengths": 1.84, "electronic_permittivity": 3.39, "refractive_index_at_589_nm": 1.91, "refractive_index_at_589_nm_by_polarisation": {"nearly perpendicular to the ac plane": 1.6, "at 5° from a": 1.91, "at 4° from c": 2.16}, "birefringence_at_long_wavelengths": 0.47, "birefringence_at_589_nm": 0.561, "abbe_number": 16, "onset_of_direct_absorption_at_1_per_μm_eV": 3.7, "onset_above_band_gap_eV": 0.05, "onset_of_direct_absorption_at_10_per_μm_eV": 3.77, "direct_absorption_at_589_nm_per_μm": 0, "efficiency_of_an_ideal_solar_cell_0.5_μm_thick_by_direct_absorption_percent": 0.6}, "ground_state": {"method": "r²SCAN+rVV10", "program": "dft", "energy_above_hull_meV_per_atom": 236, "magnetic_order": "none"}, "notes_on_the_results": {"notes": ["Every transition is moved up by 0.76 eV, which makes the least direct gap 3.66 eV, as in HSE06. That is also its band gap, to within 0.02 eV.", "The transition across r²SCAN+rVV10's least direct gap, at a point near k = (−0.36, 0.37, 0.04), is forbidden or nearly so: its Kane energy 2|p|²/m is under 0.01 eV. The first transition at that point whose mean Kane energy is 1 eV or more lies 0.90 eV higher.", "Some polarisation reaches 1 per μm at 3.69 eV, and each has done so by 4.02 eV. But they don't all reach it at once until 4.57 eV.", "Up to 11 eV, the mean ε₂, smoothed by 0.1 eV, has 5 peaks, of which the lowest in energy and the most prominent are 1.9 at 3.9 eV, 4.9 at 4.6 eV, 3.3 at 5.6 eV and 2.2 at 7.1 eV."]}, "run_times": {"this_property": ["HSE06 single point with band energies (58 atoms, 24 k-points, bands at 6 k-points): 40 s on 32 vCPUs (Intel Xeon).", "r²SCAN+rVV10 single point with independent-particle optics (58 atoms, 32 k-points, 218 bands, k·p interpolation between the k-points): 51 s on 16 vCPUs (Intel Xeon).", "r²SCAN+rVV10 single point with independent-particle optics (58 atoms, 32 k-points, 1 k-point for the optics, 80 empty bands): 29 s on 16 vCPUs (Intel Xeon).", "Together these used 43 vCPU-minutes."]}}